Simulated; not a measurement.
{"material": "amorphous Ta₀.₇Ca₀.₃O₁.₂₅N₀.₅₃ on monolayer MoS₂", "family": "amorphous insulators on monolayer channels", "design": {"channel": "MoS2", "host": "Ta", "guest": "Ca", "share": 0.3, "nitrogen": 0.3}, "what": "one periodic stack of amorphous Ta₀.₇Ca₀.₃O₁.₂₅N₀.₅₃ and monolayer MoS₂, with two interfaces", "formula": "Ca12Mo12Ta28H8N22O53S24", "method": "A stack is periodic, with one perfect trigonal prismatic sheet of 12 formula units between the two faces of a film of the insulator. The film was melted and quenched alone by the learned potential PET-MAD, with every mass set to 25 u, and four hydrogens on each face, which extra anions balance (two H₂O in an oxide). Restraints kept it within 21 Å, the anions apart, and each hydrogen on an anion near its face. That potential, with D3's dispersion, laid the sheet on the film and set the stack's height. Then r²SCAN+rVV10 relaxed its atoms for up to about eight steps at Γ, and r²SCAN at one other k-point lined up the sheet and the film's middle by the potentials at their atoms. The insulator's edges are medians over 6 cells of the glass alone, which PET-MAD quenched and r²SCAN relaxed. They are from PBE0 with 1/ε∞ of exact exchange, in one snapshot of PET-MAD's zero-point and 300 K vibrations. The sheet is cut from the 2H crystal, as r²SCAN+rVV10 relaxes that. Its edges are the free sheet's in HSE06, each moved as spin–orbit coupling moves r²SCAN's. The code is our DFT code, but for the crystal, the spin–orbit shifts and the glass's ε∞, which are VASP's.", "check_against_measurements": {"summary": "This method failed its check, against 20 barriers for holes by photoemission on MoS₂ and WS₂ of one or more layers. A change of insulator was 1.31 eV off (root mean square), where 0.5 was allowed and predicting no change gives 1.28. The values were 1.0 eV off, and the worst, one each of TiO₂ and ZnO, 2.5 eV. Three changes of channel on silica were 0.95 eV off, against 0.57. Six conduction edges by internal photoemission were from 0.4 eV too low to 1.4 eV too high. These figures are from before hydrogen was tethered to the anions in the melt. The channel's gap, which the barrier for electrons subtracts, is unchecked, as are the density, the permittivity and the bonds.", "properties": {}}, "caveats": ["The barriers rest on the dipoles of the film's faces, which the potential and the assumed amount of hydrogen set, and the standard errors leave that out. The potential feels no long-range field, and nothing keeps a film unpolarised. So a stack's barriers are for the film's middle, between faces whose own can differ by 2 eV. An insulator that is grown on a sheet may meet it quite differently, and its screening of the sheet's gap isn't included.", "A stack has a gap if r²SCAN gives it over 0.3 eV at its one k-point. The others are averaged in, and the mean is unsound if they are the majority.", "By our own rule, a cell is partly crystallised if its cations' strongest Bragg peak is over half a perfect crystal's. Glassy ones have 0.15 to 0.4 of it, and some lie between.", "The hybrid's gaps of these glasses can miss those of real films by about 2 eV either way. Silica's is 9.9 eV against a measured 8.9 (Afanas'ev and Stesmans, 2000).", "The quick quench leaves defects in some films, such as molecules of water, or silicon with under four anions."], "this_stack": {"electron_barrier_ev": 1.209, "hole_barrier_ev": 0.9, "r2scan_gap_at_one_k_point_ev": 2.114}, "mean_of_all_stacks": {"electron_barrier_ev": 1.425, "hole_barrier_ev": 0.685, "percent_with_a_gap": 100.0}, "partly_crystallised": false, "strongest_bragg_peak_of_the_cations": 0.214, "closest_pair_across_without_hydrogen": {"atoms": "S–O", "angstrom": 2.83}, "hydrogens_on_no_anion": 0, "oxygens_with_two_or_more_hydrogens": 1, "quench_ps": 14.4, "structure_from_learned_potential": {"lattice_angstrom": [[11.0, 0.0, 0.0], [-5.5, 9.526, 0.0], [0.0, 0.0, 27.192]], "sites_fractional": [["Mo", 0.1613, 0.6462, 0.0456], ["S", 0.8278, 0.3131, 0.9885], ["S", 0.8276, 0.3134, 0.1029], ["Mo", 0.3295, 0.9816, 0.0462], ["S", 0.9947, 0.6471, 0.9885], ["S", 0.9952, 0.6461, 0.1023], ["Mo", 0.1619, 0.1467, 0.0456], ["S", 0.8254, 0.8103, 0.99], ["S", 0.8282, 0.8134, 0.1035], ["Mo", 0.3275, 0.4794, 0.0457], ["S", 0.9941, 0.1464, 0.9888], ["S", 0.9952, 0.1471, 0.1029], ["Mo", 0.4949, 0.8133, 0.0463], ["S", 0.1598, 0.4785, 0.9888], ["S", 0.161, 0.4797, 0.1028], ["Mo", 0.4956, 0.3133, 0.0455], ["S", 0.163, 0.9798, 0.9892], ["S", 0.162, 0.9809, 0.103], ["Mo", 0.6607, 0.6451, 0.0468], ["S", 0.3283, 0.3133, 0.9879], ["S", 0.3287, 0.3136, 0.1026], ["Mo", 0.8276, 0.9793, 0.0461], ["S", 0.4957, 0.6467, 0.9893], ["S", 0.4934, 0.6459, 0.1033], ["Mo", 0.6613, 0.1472, 0.0457], ["S", 0.3287, 0.8148, 0.9895], ["S", 0.3276, 0.8136, 0.1031], ["Mo", 0.8274, 0.4793, 0.0456], ["S", 0.4953, 0.147, 0.9885], ["S", 0.4958, 0.1483, 0.103], ["Mo", 0.9948, 0.8131, 0.046], ["S", 0.6616, 0.4806, 0.9887], ["S", 0.6612, 0.4785, 0.1031], ["Mo", 0.9936, 0.3129, 0.0459], ["S", 0.6613, 0.9797, 0.9888], ["S", 0.6615, 0.981, 0.1032], ["O", 0.0954, 0.242, 0.8426], ["N", 0.3167, 0.918, 0.8684], ["N", 0.4654, 0.1097, 0.6197], ["Ta", 0.7816, 0.8522, 0.3595], ["O", 0.3377, 0.0165, 0.7585], ["N", 0.8563, 0.6872, 0.5978], ["O", 0.8487, 0.081, 0.8496], ["Ca", 0.7065, 0.2318, 0.4865], ["N", 0.3478, 0.3311, 0.7776], ["O", 0.3782, 0.5149, 0.5736], ["N", 0.5092, 0.913, 0.6877], ["Ta", 0.0469, 0.4822, 0.4976], ["O", 0.9772, 0.941, 0.9046], ["N", 0.0687, 0.6148, 0.4512], ["O", 0.3094, 0.844, 0.4873], ["N", 0.0687, 0.1062, 0.724], ["Ca", 0.8371, 0.3871, 0.7012], ["Ta", 0.8912, 0.6678, 0.2865], ["Ta", 0.5246, 0.9752, 0.3787], ["Ta", 0.5248, 0.7101, 0.5966], ["O", 0.6081, 0.0062, 0.4453], ["O", 0.3283, 0.6673, 0.638], ["Ta", 0.4499, 0.2067, 0.5632], ["O", 0.0576, 0.1233, 0.4777], ["Ta", 0.9646, 0.9437, 0.4462], ["O", 0.7185, 0.56, 0.821], ["O", 0.9133, 0.8931, 0.7956], ["N", 0.9116, 0.6763, 0.2149], ["N", 0.0065, 0.5141, 0.6345], ["N", 0.6083, 0.3873, 0.566], ["Ta", 0.7959, 0.4623, 0.5967], ["O", 0.4412, 0.244, 0.8621], ["Ca", 0.2212, 0.9298, 0.3573], ["Ca", 0.115, 0.0442, 0.6319], ["O", 0.6865, 0.158, 0.3501], ["Ta", 0.4351, 0.2764, 0.4248], ["O", 0.7669, 0.3779, 0.4209], ["O", 0.8035, 0.9468, 0.4825], ["O", 0.9904, 0.3652, 0.3622], ["O", 0.3161, 0.6444, 0.8924], ["Ta", 0.8256, 0.8113, 0.5589], ["O", 0.569, 0.4607, 0.4413], ["O", 0.9411, 0.2828, 0.4742], ["Ca", 0.814, 0.5824, 0.4585], ["N", 0.7129, 0.8227, 0.6235], ["O", 0.5979, 0.1757, 0.7178], ["O", 0.406, 0.492, 0.8599], ["Ta", 0.2191, 0.3039, 0.7248], ["O", 0.7654, 0.2947, 0.6234], ["Ca", 0.1031, 0.8212, 0.7361], ["N", 0.7923, 0.4672, 0.3108], ["O", 0.7285, 0.4991, 0.6624], ["Ta", 0.3712, 0.3889, 0.6299], ["Ta", 0.1468, 0.4915, 0.6102], ["Ta", 0.394, 0.0723, 0.8274], ["O", 0.2312, 0.9428, 0.6677], ["Ta", 0.9345, 0.1502, 0.5279], ["O", 0.4871, 0.0947, 0.5166], ["O", 0.2218, 0.495, 0.4603], ["N", 0.8665, 0.3624, 0.8043], ["O", 0.298, 0.2769, 0.3876], ["Ca", 0.5475, 0.5899, 0.7883], ["O", 0.1405, 0.9417, 0.4363], ["Ta", 0.8828, 0.9493, 0.7338], ["Ta", 0.7521, 0.6861, 0.6625], ["O", 0.7087, 0.7523, 0.7251], ["N", 0.3421, 0.8095, 0.3845], ["Ca", 0.6522, 0.0604, 0.6204], ["N", 0.7417, 0.0845, 0.5403], ["O", 0.0783, 0.3495, 0.7522], ["O", 0.4331, 0.0086, 0.3181], ["Ta", 0.3773, 0.7177, 0.7123], ["Ta", 0.0105, 0.0265, 0.8487], ["O", 0.374, 0.5501, 0.7287], ["Ta", 0.3114, 0.3063, 0.8433], ["N", 0.2039, 0.3732, 0.6554], ["O", 0.8979, 0.5974, 0.7385], ["Ca", 0.4348, 0.519, 0.4924], ["O", 0.4989, 0.8574, 0.5672], ["O", 0.939, 0.855, 0.683], ["N", 0.7942, 0.7626, 0.3024], ["O", 0.8728, 0.4605, 0.5287], ["O", 0.464, 0.7338, 0.4671], ["Ta", 0.5939, 0.0101, 0.7491], ["O", 0.5378, 0.5717, 0.6479], ["O", 0.4376, 0.1004, 0.4122], ["Ta", 0.2785, 0.7007, 0.4428], ["Ta", 0.2899, 0.0089, 0.4867], ["O", 0.2192, 0.979, 0.5495], ["N", 0.95, 0.0136, 0.3815], ["Ca", 0.2912, 0.8483, 0.5967], ["N", 0.6269, 0.7258, 0.5347], ["O", 0.1731, 0.6001, 0.5492], ["O", 0.1949, 0.0724, 0.8341], ["O", 0.9557, 0.0132, 0.5709], ["O", 0.0609, 0.7559, 0.3151], ["N", 0.3532, 0.2158, 0.4874], ["O", 0.0409, 0.3188, 0.5653], ["O", 0.5663, 0.0753, 0.8133], ["O", 0.4835, 0.8112, 0.7759], ["O", 0.2955, 0.2364, 0.5844], ["O", 0.0435, 0.6964, 0.8258], ["Ca", 0.2573, 0.7153, 0.8234], ["N", 0.799, 0.0772, 0.7482], ["Ta", 0.874, 0.5516, 0.8042], ["O", 0.2159, 0.6989, 0.7371], ["Ta", 0.4064, 0.1061, 0.6871], ["O", 0.6245, 0.8821, 0.3577], ["Ta", 0.8178, 0.345, 0.3598], ["Ca", 0.0984, 0.2793, 0.4093], ["O", 0.9178, 0.795, 0.5002], ["N", 0.3604, 0.2562, 0.6827], ["O", 0.7983, 0.7566, 0.414], ["Ta", 0.6152, 0.9001, 0.5024], ["Ta", 0.9335, 0.2412, 0.7965], ["H", 0.8541, 0.6968, 0.1908], ["H", 0.6913, 0.4181, 0.2982], ["H", 0.4962, 0.0921, 0.3004], ["H", 0.9809, 0.6594, 0.1959], ["H", 0.7488, 0.0204, 0.8532], ["H", 0.2303, 0.8866, 0.8898], ["H", 0.3662, 0.7161, 0.9167], ["H", 0.3622, 0.5864, 0.8876]]}, "structure_after_r2scan": {"lattice_angstrom": [[11.0, 0.0, 0.0], [-5.5, 9.526, 0.0], [0.0, 0.0, 27.192]], "sites_fractional": [["Mo", 0.1396, 0.6186, 0.0445], ["S", 0.8062, 0.2853, 0.987], ["S", 0.8057, 0.2862, 0.102], ["Mo", 0.3069, 0.9537, 0.0454], ["S", 0.9733, 0.6193, 0.9867], ["S", 0.9729, 0.6185, 0.1012], ["Mo", 0.1393, 0.119, 0.0444], ["S", 0.8049, 0.7843, 0.9876], ["S", 0.8067, 0.7857, 0.1021], ["Mo", 0.3058, 0.4524, 0.0444], ["S", 0.9724, 0.1203, 0.9875], ["S", 0.973, 0.1189, 0.1021], ["Mo", 0.4735, 0.7859, 0.0451], ["S", 0.1383, 0.4511, 0.9872], ["S", 0.1399, 0.4527, 0.1022], ["Mo", 0.4731, 0.286, 0.0442], ["S", 0.1413, 0.9527, 0.9875], ["S", 0.139, 0.9527, 0.1022], ["Mo", 0.6395, 0.6185, 0.045], ["S", 0.3056, 0.2857, 0.9865], ["S", 0.3062, 0.2857, 0.1015], ["Mo", 0.8063, 0.9522, 0.0446], ["S", 0.4738, 0.6195, 0.9876], ["S", 0.4724, 0.6183, 0.1023], ["Mo", 0.6395, 0.1192, 0.0446], ["S", 0.307, 0.7878, 0.9885], ["S", 0.3061, 0.7855, 0.1024], ["Mo", 0.8059, 0.4522, 0.0442], ["S", 0.4728, 0.119, 0.9871], ["S", 0.4738, 0.1206, 0.1022], ["Mo", 0.9732, 0.786, 0.0443], ["S", 0.6395, 0.4529, 0.9868], ["S", 0.6396, 0.4516, 0.102], ["Mo", 0.9726, 0.2859, 0.0451], ["S", 0.6396, 0.9522, 0.9872], ["S", 0.6402, 0.9529, 0.1021], ["O", 0.098, 0.2489, 0.8423], ["N", 0.323, 0.9242, 0.8687], ["N", 0.4723, 0.1201, 0.6194], ["Ta", 0.7904, 0.8627, 0.3591], ["O", 0.3384, 0.0231, 0.7606], ["N", 0.8629, 0.6925, 0.597], ["O", 0.8525, 0.0909, 0.8507], ["Ca", 0.7135, 0.2419, 0.4889], ["N", 0.3484, 0.3369, 0.777], ["O", 0.3857, 0.5236, 0.5745], ["N", 0.507, 0.9288, 0.6892], ["Ta", 0.056, 0.4879, 0.4971], ["O", 0.9686, 0.9418, 0.9062], ["N", 0.0745, 0.6217, 0.4515], ["O", 0.3126, 0.8518, 0.4909], ["N", 0.0708, 0.1101, 0.7236], ["Ca", 0.8451, 0.3934, 0.7019], ["Ta", 0.9073, 0.683, 0.289], ["Ta", 0.5342, 0.9857, 0.3791], ["Ta", 0.5344, 0.7169, 0.5954], ["O", 0.6183, 0.0184, 0.4459], ["O", 0.3357, 0.6781, 0.6386], ["Ta", 0.4623, 0.2191, 0.5619], ["O", 0.0658, 0.1308, 0.4774], ["Ta", 0.9728, 0.9518, 0.4455], ["O", 0.718, 0.562, 0.8211], ["O", 0.9162, 0.902, 0.7964], ["N", 0.9323, 0.6874, 0.2173], ["N", 0.0164, 0.5259, 0.6332], ["N", 0.6252, 0.3941, 0.5624], ["Ta", 0.8103, 0.4712, 0.5972], ["O", 0.444, 0.2529, 0.8617], ["Ca", 0.2364, 0.9551, 0.3572], ["Ca", 0.1288, 0.0518, 0.63], ["O", 0.6927, 0.169, 0.3494], ["Ta", 0.4465, 0.2862, 0.4248], ["O", 0.7647, 0.3821, 0.4223], ["O", 0.8105, 0.9563, 0.4812], ["O", 0.9961, 0.3759, 0.364], ["O", 0.2945, 0.6316, 0.8928], ["Ta", 0.8342, 0.82, 0.5596], ["O", 0.5734, 0.4734, 0.4403], ["O", 0.9473, 0.2881, 0.4741], ["Ca", 0.8176, 0.5901, 0.4594], ["N", 0.7219, 0.83, 0.624], ["O", 0.6021, 0.187, 0.7196], ["O", 0.4046, 0.4985, 0.8597], ["Ta", 0.2188, 0.3051, 0.7242], ["O", 0.7774, 0.3026, 0.6246], ["Ca", 0.108, 0.8299, 0.7363], ["N", 0.8016, 0.4821, 0.3139], ["O", 0.7371, 0.5045, 0.6614], ["Ta", 0.3803, 0.3964, 0.6315], ["Ta", 0.1562, 0.4999, 0.61], ["Ta", 0.3972, 0.0809, 0.8286], ["O", 0.2374, 0.9456, 0.668], ["Ta", 0.9433, 0.1575, 0.5278], ["O", 0.4922, 0.0986, 0.5171], ["O", 0.2298, 0.5033, 0.4599], ["N", 0.8675, 0.3667, 0.802], ["O", 0.3043, 0.276, 0.3876], ["Ca", 0.5487, 0.5958, 0.7879], ["O", 0.1501, 0.9527, 0.4364], ["Ta", 0.8847, 0.9534, 0.7337], ["Ta", 0.7611, 0.6921, 0.6631], ["O", 0.7142, 0.7562, 0.7253], ["N", 0.3489, 0.8246, 0.3874], ["Ca", 0.6588, 0.0688, 0.6211], ["N", 0.7501, 0.091, 0.5413], ["O", 0.0806, 0.3564, 0.7502], ["O", 0.4418, 0.011, 0.3172], ["Ta", 0.3796, 0.7279, 0.7122], ["Ta", 0.0084, 0.0308, 0.8507], ["O", 0.384, 0.5647, 0.7281], ["Ta", 0.3113, 0.3125, 0.8427], ["N", 0.2112, 0.382, 0.6555], ["O", 0.9, 0.6048, 0.7391], ["Ca", 0.4417, 0.5289, 0.4923], ["O", 0.5078, 0.8644, 0.5676], ["O", 0.9452, 0.8603, 0.6833], ["N", 0.8109, 0.7808, 0.3012], ["O", 0.8845, 0.4673, 0.5291], ["O", 0.4695, 0.7441, 0.4687], ["Ta", 0.5984, 0.021, 0.751], ["O", 0.5489, 0.5786, 0.647], ["O", 0.4521, 0.1144, 0.4104], ["Ta", 0.2846, 0.7123, 0.4445], ["Ta", 0.2931, 0.0162, 0.4885], ["O", 0.2202, 0.9871, 0.5507], ["N", 0.9582, 0.0243, 0.3813], ["Ca", 0.2966, 0.8528, 0.5943], ["N", 0.6368, 0.732, 0.5343], ["O", 0.1844, 0.6071, 0.5485], ["O", 0.196, 0.0801, 0.8381], ["O", 0.966, 0.0226, 0.5713], ["O", 0.074, 0.7698, 0.3192], ["N", 0.3647, 0.225, 0.4878], ["O", 0.0514, 0.3268, 0.5648], ["O", 0.5714, 0.0875, 0.8144], ["O", 0.4889, 0.8217, 0.7759], ["O", 0.31, 0.2503, 0.584], ["O", 0.043, 0.6996, 0.8268], ["Ca", 0.2578, 0.7218, 0.8237], ["N", 0.8024, 0.0829, 0.7483], ["Ta", 0.8746, 0.5558, 0.8044], ["O", 0.2174, 0.704, 0.7382], ["Ta", 0.4136, 0.1086, 0.6865], ["O", 0.6316, 0.8904, 0.3585], ["Ta", 0.8233, 0.3545, 0.3614], ["Ca", 0.1059, 0.2859, 0.4084], ["O", 0.9251, 0.8057, 0.5], ["N", 0.3618, 0.2579, 0.6824], ["O", 0.8085, 0.7652, 0.4128], ["Ta", 0.6248, 0.9107, 0.502], ["Ta", 0.9375, 0.2477, 0.7957], ["H", 0.8778, 0.712, 0.1932], ["H", 0.7002, 0.4353, 0.3016], ["H", 0.5078, 0.0916, 0.2987], ["H", 0.0085, 0.6796, 0.1993], ["H", 0.7523, 0.0349, 0.8557], ["H", 0.2495, 0.9016, 0.8952], ["H", 0.3432, 0.7047, 0.9169], ["H", 0.3483, 0.5811, 0.8866]]}, "definitions": "The barrier for holes is the channel's valence edge less the insulator's, and that for electrons is the insulator's conduction edge less the channel's. By our own rule, the glass's valence edge passes over one filled level for every 20 anions, which in oxides usually puts it 0.2 to 0.7 eV under the highest, and with nitrogen can put it further. Its conduction edge passes over up to as many empty levels that are spread over fewer than ten atoms.", "run_times": ["r²SCAN and HSE06 on the channel in our DFT code, 2 runs (3 to 12 atoms): 8 to 30 s each on 16 vCPUs (AMD EPYC, Intel Xeon).", "melt, quench and vibrations of the glass with PET-MAD, 6 runs (103 atoms): 1,207 to 2,504 s each on 4 vCPUs (AMD EPYC, Intel Xeon).", "r²SCAN relaxation of the glass in our DFT code, 6 runs (103 atoms): 112 to 318 s each on 16 vCPUs (AMD EPYC, Intel Xeon).", "levels of the glass in our DFT code, once with HSE06 and twice with dielectric-dependent PBE0, 6 runs (103 atoms): 246 to 1,634 s each on 16 vCPUs (AMD EPYC, Intel Xeon).", "melt and quench of the film with PET-MAD, 16 runs (123 atoms): 855 to 2,671 s each on 4 vCPUs (AMD EPYC, Intel Xeon).", "relaxation of the sheet on the film with PET-MAD and D3, 16 runs (159 atoms): 214 to 642 s each on 4 vCPUs (AMD EPYC, Intel Xeon).", "r²SCAN+rVV10 relaxation of the stack in our DFT code, 16 runs (159 atoms): 57 to 133 s each on 16 vCPUs (AMD EPYC, Intel Xeon)."]}